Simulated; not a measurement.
{"formula": "CsTl2AlF6", "space_group": "R-3m", "property": "electric field gradients and quadrupole couplings", "method": {"name": "r²SCAN", "program": "dft", "known_error": "In our tests on 74 crystals, 83 quadrupole couplings of various elements lay typically 10% from the measured ones, and within 25% four times in five, though small ones can be far off."}, "notes": ["The gradients are for atoms at rest. Vzz is the tensor's principal value of largest size. A coupling is the size of eQVzz/h, for the isotope's tabulated quadrupole moment Q (Stone, IAEA, INDC(NDS)-0833, 2021).", "Spin–orbit coupling is left out, which can move the gradients at and beside Tl. In our tests it moved some heavy elements' by next to nothing, and Bi's in Bi₂Se₃ by over half.", "We haven't compared a gradient at Tl with measurement, so the known error doesn't cover it.", "The remaining notes are on the crystal's structure and ground state.", "Without spin–orbit coupling, the gap in r²SCAN of a halide of Tl or Pb is typically about 10% too narrow.", "With spin–orbit coupling a gap in r²SCAN is usually too narrow, so it needn't be nearer the real one than the gap without."], "structure": {"cell": {"a": 5.908, "c": 19.863}, "sites": [["Cs", "3a", 0, 0, 0], ["Tl", "6c", 0, 0, 0.2128], ["Al", "3b", 0, 0, 0.5], ["F", "18h", 0.1471, 0.8529, 0.5516]], "relaxed_in": "r²SCAN", "starting_structure": "a calculated one from the Open Quantum Materials Database"}, "values": {"sites": {"Cs": {"Vzz_1e21_V_per_m2": -14.9, "asymmetry": 0.0, "isotope": "133Cs", "quadrupole_coupling_size_MHz": 1.23, "highest_NQR_line_MHz": 0.264}, "Tl": {"Vzz_1e21_V_per_m2": 0.29, "asymmetry": 0.0}, "Al": {"Vzz_1e21_V_per_m2": 0.29, "asymmetry": 0.0, "Vzz_axis": "along c", "isotope": "27Al", "quadrupole_coupling_size_MHz": 1.03, "highest_NQR_line_MHz": 0.309}, "F": {"Vzz_1e21_V_per_m2": 5.02, "asymmetry": 0.06}}}, "ground_state": {"method": "r²SCAN", "program": "dft", "energy_above_hull_meV_per_atom": 12, "magnetic_order": "none"}, "notes_on_the_results": {"notes": ["By Löwdin's projections, Al's p orbital along the axis of Vzz holds 0.36 electrons, and the two across it 0.40 each on average. These counts move charge from anions to cations, so they compare only between sites with like neighbours, and to about 0.03 electron. In our tests an imbalance of under 0.2 electron followed the gradient poorly."]}, "run_times": {"this_property": ["r²SCAN single point with electric field gradients (10 atoms, 200 k-points): 4 s on 4 vCPUs (AMD EPYC).", "r²SCAN single point (10 atoms, 200 k-points): 5 s on 4 vCPUs (AMD EPYC).", "Together these used 36 vCPU-seconds."]}}